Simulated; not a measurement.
{"formula": "Ag3(PF6)Br2", "space_group": "C2/m", "property": "spin–orbit splittings at the band edges", "method": {"name": "r²SCAN with spin–orbit coupling", "program": "dft", "known_error": "In our tests on 11 semiconductors with no atom heavier than tellurium, r²SCAN's split-off energies were typically 5% under the measured ones (in Carrier and Wei, arXiv:cond-mat/0403409), while its gaps are usually too narrow, and its spin splittings have had only one test against measurement (Sakano et al., arXiv:1205.3005)."}, "notes": ["The bands, and so the gap, were made self-consistent with spin–orbit coupling, with no atom moved.", "The crystal has an inversion, which with time reversal keeps every level twofold, so no band's spins are split.", "Coordinates of k are in the reciprocal axes of the conventional cell.", "The remaining notes are on the crystal's structure and ground state.", "r²SCAN puts Cu's and Ag's filled d levels too high, so such a compound's gap is typically 1 to 2 eV too narrow, and can close."], "values": {"r²SCAN_gap_without_the_coupling_eV": 2.27, "r²SCAN_gap_with_the_coupling_eV": 2.25, "valence_top_at": "zone-boundary point k = (1, 0, −0.5)", "conduction_bottom_at": "Γ", "valence_spin_splitting_meV": 0, "valence_spin_splitting_coefficient_α_eV_Å": 0, "conduction_spin_splitting_meV": 0, "conduction_spin_splitting_coefficient_α_eV_Å": 0}, "structure": {"cell": {"a": 13.484, "b": 6.785, "c": 4.58, "beta": 92.04}, "sites": [["Ag", "2a", 0, 0, 0], ["Ag", "4f", 0.25, 0.25, 0.5], ["P", "2d", 0, 0.5, 0.5], ["Br", "4i", 0.1894, 0, 0.1037], ["F", "4i", 0.4087, 0, 0.7182], ["F", "8j", 0.0554, 0.3306, 0.695]], "relaxed_in": "r²SCAN", "starting_structure": "a calculated one from the Alexandria database"}, "ground_state": {"method": "r²SCAN", "program": "dft", "energy_above_hull_meV_per_atom": 0, "magnetic_order": "none"}, "notes_on_the_results": {"notes": ["Without the coupling, neither edge is a threefold level that lies clear of the other bands, so no split-off energy is given."]}, "run_times": {"this_property": ["r²SCAN+SOC single point with band energies (12 atoms, 48 k-points, with a search for the band edges over many further k-points): 18 s on 16 vCPUs (Intel Xeon)."]}}